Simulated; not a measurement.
{"formula": "NaGaCl4", "space_group": "P2_12_12_1", "property": "spin–orbit splittings at the band edges", "method": {"name": "r²SCAN with spin–orbit coupling", "program": "dft", "known_error": "In our tests on 11 semiconductors with no atom heavier than tellurium, r²SCAN's split-off energies were typically 5% under the measured ones (in Carrier and Wei, arXiv:cond-mat/0403409), while its gaps are usually too narrow, and its spin splittings have had only one test against measurement (Sakano et al., arXiv:1205.3005)."}, "notes": ["The bands, and so the gap, were made self-consistent with spin–orbit coupling, with no atom moved.", "The remaining notes are on the crystal's structure and ground state.", "The gap of a halide in r²SCAN+rVV10 is typically 25 to 35% too narrow, by our tests."], "caution": "Some of these results are doubtful; see the notes after them.", "structure": {"cell": {"a": 6.125, "b": 9.675, "c": 10.06}, "sites": [["Na", "4a", 0.0594, 0.0373, 0.3684], ["Ga", "4a", 0.0339, 0.7369, 0.7128], ["Cl", "4a", 0.1371, 0.5586, 0.5966], ["Cl", "4a", 0.1722, 0.7293, 0.913], ["Cl", "4a", 0.1751, 0.9246, 0.6245], ["Cl", "4a", 0.1769, 0.7568, 0.2844]], "relaxed_in": "r²SCAN+rVV10", "starting_structure": "a calculated one from the Materials Project"}, "values": {"r²SCAN_gap_without_the_coupling_eV": 5.05, "r²SCAN_gap_with_the_coupling_eV": 5.03, "valence_top_at": "Γ", "conduction_bottom_at": "Γ", "valence_spin_splitting_meV": 3, "valence_spin_splitting_coefficient_α_eV_Å": "under 0.05", "conduction_spin_splitting_meV": 0, "conduction_spin_splitting_coefficient_α_eV_Å": "under 0.05"}, "ground_state": {"method": "r²SCAN+rVV10", "program": "dft", "energy_above_hull_meV_per_atom": 0, "magnetic_order": "none"}, "notes_on_the_results": {"notes": ["Without the coupling, the valence edge at Γ has three levels within 39 meV. With it, the second pair of levels there lies 26 meV lower than the first, and the third 89 meV lower. The closest fit to one threefold level has a split-off energy of 71 meV. That doesn't count as a value, since without the coupling another level lies only 112 meV beyond them, and may be among those pairs.", "Without the coupling, the conduction edge isn't a threefold level that lies clear of the other bands, so it gets no split-off energy.", "Spins at the valence edge: the band's two branches lie 3.2 meV apart. The edge lies 0.043 Å⁻¹ from Γ, where time reversal makes them meet, and under 1 meV higher than the band there. Near Γ they have no splitting that is linear in k, or one with a coefficient under 0.05 eV Å. The fit gives about 0.036, which is too small to be resolved here.", "Spins at the conduction edge: the band's two branches lie within 1 meV of each other. Near Γ they have no splitting that is linear in k, or one with a coefficient under 0.05 eV Å."]}, "run_times": {"this_property": ["r²SCAN single point (24 atoms, 16 k-points): 15 s on 4 vCPUs (AMD EPYC).", "r²SCAN single point (24 atoms, 72 k-points): 18 s on 16 vCPUs (AMD EPYC).", "r²SCAN single point with band energies (24 atoms, 16 k-points, bands at 54 k-points): 25 s on 16 vCPUs (AMD EPYC).", "r²SCAN single point with band energies (24 atoms, 16 k-points, bands at 4 k-points): 19 s on 4 vCPUs (AMD EPYC).", "r²SCAN+SOC single point with band energies (24 atoms, 16 k-points, with a search for the band edges over many further k-points): 2.7 min on 16 vCPUs (AMD EPYC).", "Together these used 56 vCPU-minutes."]}}